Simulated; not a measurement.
{"formula": "KAg2ZnF5", "space_group": "Immm", "property": "relaxed structure and formation energy", "method": {"name": "r²SCAN", "program": "dft", "known_error": "On oxides and halides in our tests, it missed measured formation enthalpies by 0.07 eV per atom and volumes by 1% on average. Its competing phases and elements may have used any of our builds. Put on one zero, their energies agreed within 0.13 meV per atom in nine of ten, but about one magnetic run in fifty ended in another state."}, "notes": ["A learned potential took the relaxation's first steps, and DFT finished it. No distortion of lower symmetry was looked for, except any that an order of spins or orbitals brings, so the crystal may be unstable against one.", "The hull is built from a list of measured and predicted phases of these elements, in the same method. Most of those were relaxed by a learned potential and then loosely by DFT, which in a few left the potential's cell as it was.", "In our tests the cohesive energies of 22 transition metals missed by 0.4 eV per atom on average, and a compound carries its elements' errors in proportion.", "A label such as F1 counts that element's sites, in the structure's order.", "The formation energy is relative to bcc K, fcc Ag, hcp Zn and F₂ molecules.", "Our list of phases has no other structure of this formula, so none was compared.", "r²SCAN puts Cu's and Ag's filled d levels too high, so such a compound's gap is typically 1 to 2 eV too narrow, and can close."], "structure": {"cell": {"a": 3.943, "b": 5.787, "c": 11.594}, "sites": [["K", "2a", 0, 0, 0], ["Ag", "4j", 0.5, 0, 0.2835], ["Zn", "2c", 0.5, 0.5, 0], ["F", "2d", 0.5, 0, 0.5], ["F", "8l", 0, 0.2439, 0.3749]], "relaxed_in": "r²SCAN", "before_relaxation": {"source": "a calculated one from the Alexandria database", "space_group": "Immm", "cell": {"a": 4.045, "b": 5.942, "c": 11.767}, "sites": [["K", "2a", 0, 0, 0], ["Ag", "4j", 0.5, 0, 0.2827], ["Zn", "2c", 0.5, 0.5, 0], ["F", "2d", 0.5, 0, 0.5], ["F", "8l", 0, 0.2428, 0.3747]]}}, "values": {"formation_energy_eV_per_atom": -2.039, "energy_above_hull_meV_per_atom": 51, "cohesive_energy_eV_per_atom": 3.42, "band_gap_eV": 1.9, "gap_is_direct": false, "least_direct_gap_eV": 2.02, "density_g_per_cm3": 5.21, "volume_Å3_per_atom": 14.7, "magnetic_order": "none", "dimensions_of_bonding": 3, "is_polar": false, "nearest_neighbours_Å": {"Zn–F": 1.97, "Ag–F": 2.36, "K–F": 2.86}, "neighbours": {"K": "10 F (8 at 2.86 and 2 at 2.89 Å)", "Ag": "7 F (2 at 2.36, 1 at 2.51 and 4 at 2.65 Å)", "Zn": "6 F (2 at 1.97 and 4 at 2.02 Å) [ZnF₆ octahedron]", "F1": "2 Zn at 1.97 Å (180° apart), 2 Ag at 2.51 Å and 2 K at 2.89 Å", "F2": "1 Zn at 2.02 Å, 3 Ag (1 at 2.36 and 2 at 2.65 Å) and 2 K at 2.86 Å"}, "shortest_distances_of_other_pairs_Å": {"Ag–Zn": 3.19, "K–Zn": 3.5, "Ag–Ag": 3.59, "K–Ag": 3.83, "K–K": 3.94, "Zn–Zn": 3.94}, "lowest_mixture_of_other_formulas": [{"formula": "KZnF3", "space_group": "Pm-3m", "share_of_atoms": 0.556, "formation_energy_eV_per_atom": -2.836, "structure_is_from": "the Materials Project"}, {"formula": "AgF", "space_group": "P6_3/mmc", "share_of_atoms": 0.444, "formation_energy_eV_per_atom": -1.159, "structure_is_from": "our own calculations"}], "energy_above_that_mixture_meV_per_atom": 51}, "notes_on_the_results": {"notes": ["Through its 7 F, Ag shares faces with 2 Zn, edges with 6 Ag, and corners with 1 Ag and 2 Zn. Through its 6 F, Zn shares faces with 4 Ag, and corners with 4 Ag and 2 Zn (Zn–F–Zn 180°). That count leaves out K.", "The AgF in the mixture lies 20 meV per atom below a measured form, which is in space group Fm-3m (COD 9008598).", "No moments survive from a start with parallel spins.", "The band gap is indirect, from the zone-boundary point k = (0.5, 0, 0.5) to Γ. The least direct gap lies at Γ. Here k is in the reciprocal axes of the conventional cell."]}, "run_times": {"relaxation_and_ground_state": ["The learned potential PET-MAD, first guess at the structure, which DFT may not use (9 atoms): 14 s on 4 vCPUs (Intel Xeon).", "r²SCAN single point, 2 runs (9 atoms): 10 s (64 k-points, spin-polarised) and 16 s (320 k-points) on 4 vCPUs (Intel Xeon).", "r²SCAN relaxation (9 atoms, 64 k-points, 6 steps): 11 s on 4 vCPUs (Intel Xeon).", "r²SCAN single point with band energies, 3 runs (9 atoms, 64 k-points): from 10 s (bands at 10 k-points) to 16 s (bands at 97 k-points) on 4 vCPUs (Intel Xeon), summing to 39 s.", "Together these used 6.0 vCPU-minutes."]}}